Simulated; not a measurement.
{"material": "amorphous Al₀.₅Mg₀.₅O₀.₉₁N₀.₂₃ on 4H-SiC", "family": "amorphous insulators on GaN and silicon carbide", "design": {"channel": "4H-SiC", "host": "Al", "guest": "Mg", "share": 0.5, "nitrogen": 0.2}, "what": "band alignment of amorphous Al₀.₅Mg₀.₅O₀.₉₁N₀.₂₃ on 4H-SiC(0001)", "method": "The line-up is the mean of 10 stacks in r²SCAN, and the insulator's edges are the median of 6 vibrating cells in dielectric-dependent PBE0. All were quenched with the learned potential PET-MAD. The channel's edges are HSE06's, with spin–orbit coupling. The code is our DFT code, but for the channel's lattice and spin–orbit shift and the permittivity, which are VASP's. The interfaces are abrupt, with no interlayer. A stack has a gap if r²SCAN gives it over 0.3 eV at its one k-point. The others are averaged in, and the barriers are unsound if they are the majority. The optical permittivity is from r²SCAN in VASP.", "check_against_measurements": {"summary": "Barriers for holes were compared with 18 photoemission values from three groups, mostly of simple oxides on GaN. A change of insulator within one group's values was 0.63 eV off, against 1.03 eV for predicting no change, but among the metal oxides alone it was hardly better than predicting no change. Barriers for electrons failed the same check (1.6 eV off, no better than no change), and oxynitrides, the interface's own dipole and the other properties are unchecked.", "properties": {"barrier for holes": {"bar": "missed, with an error in a change of 0.63 eV, where 0.5 was allowed and predicting no change gives 1.03", "least_change_taken_as_resolved": "0.65 eV"}}, "failed": {"barrier for electrons": "an error in a change of 1.63 eV, against a bar of 0.50 and 1.60 for predicting no change"}}, "known_limit": "Against 12 measured cases on GaN and SiC, ten of this method's conduction edges were within about 0.8 eV, as often high as low. MgO's was about 3 eV too low, and that of an oxide of Al and Ti 1.5 eV too high. So a change in the barrier for electrons between insulators was no better than predicting none.", "caveats": ["By our own rule, a cell is partly crystallised if its cations' strongest Bragg peak is over half a perfect crystal's. Glassy ones have 0.15 to 0.4 of it, and some lie between.", "The hybrid's gaps of these glasses can miss those of real films by about 2 eV either way. Silica's is 9.9 eV against a measured 8.9 (Afanas'ev and Stesmans, 2000), and MgO's barriers on GaN are 2.3 eV for holes and 0.1 for electrons, against a measured 1.2 and 2.8 (Supardan and colleagues, 2019)."], "why_null": "On GaN, this method put the conduction edge about 3 eV too low for MgO, and 1.5 eV too high for an oxide of Al and Ti, so it gives no barrier for electrons for insulators like those.", "against_photoemission": "This very pair wasn't compared. In the check's Al₂O₃ on 4H-SiC, the insulator's conduction edge over the channel's valence edge is 0.82 eV below one group's measured value, and the barrier for holes is 0.71 eV above one group's measured value. In the check's Al₂Hf₂O₇ on 4H-SiC, the insulator's conduction edge over the channel's valence edge is 0.24 eV below one group's measured value, and the barrier for holes is 1.01 eV above one group's measured value. Nitrogen moves the valence edge, and this design may miss by another amount.", "percent_of_stacks_with_a_gap": 100.0, "channel_gap_ev": 3.137, "values": {"electron_barrier_ev": null, "hole_barrier_ev": 1.719, "insulator_gap_ev": 5.022, "density_g_cm3": 2.876, "optical_permittivity": 3.073}, "standard_errors_of_sampling": {"electron_barrier_ev": null, "hole_barrier_ev": 0.129, "insulator_gap_ev": 0.033, "density_g_cm3": 0.029, "optical_permittivity": 0.022}, "partly_crystallised_but_counted_with_the_rest": {"stacks": "0 of 10", "cells_of_the_glass": "0 of 6"}, "definitions": "The barrier for holes is the channel's valence edge less the insulator's, and that for electrons is the insulator's conduction edge less the channel's. By our own rule, the glass's valence edge passes over one filled level for every 20 anions, which in oxides usually puts it 0.2 to 0.7 eV under the highest, and with nitrogen can put it further. Its conduction edge passes over up to as many empty levels that are spread over fewer than ten atoms.", "run_times": ["r²SCAN and HSE06 on the channel's crystal in our DFT code (8 atoms): 8 s on 16 vCPUs (Intel Xeon).", "melt, quench and vibrations of the glass with PET-MAD, 6 runs (128 atoms): 2,380 to 2,779 s each on 4 vCPUs (AMD EPYC).", "r²SCAN relaxation of the glass in our DFT code, 6 runs (128 atoms): 133 to 356 s each on 16 vCPUs (AMD EPYC).", "levels of the glass in our DFT code, once with HSE06 and twice with dielectric-dependent PBE0, 6 runs (128 atoms): 205 to 365 s each on 16 vCPUs (AMD EPYC, Intel Xeon).", "melt and quench of the insulator on the channel with PET-MAD, 10 runs (303 atoms): 618 to 1,662 s each on 16 vCPUs (AMD EPYC, Intel Xeon).", "r²SCAN relaxation of the stack in our DFT code, 10 runs (399 atoms): 177 to 611 s each on 16 vCPUs (Intel Xeon)."]}